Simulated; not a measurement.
{"formula": "Cd2ZnO3", "space_group": "Imm2", "property": "point defect", "of": {"defect": "interstitial Zn"}, "method": {"name": "r²SCAN supercell at one k-point, searched from several starting structures in PBEsol, relaxed in VASP, given its energies by single points in our DFT code, corrected for its size, and set against HSE06's band edges", "program": "VASP 6.6.1 for the supercells' structures, with our DFT code for their energies, our DFT code for the band edges and the permittivity, and pydefect 0.10.1 for the correction", "known_error": "This sort of defect wasn't checked systematically, but donors' levels deeper than 0.1 eV were 0.4 eV from measured ones on average, and anion vacancies' 0.6 eV; formation energies were 0.5 eV off for Schottky and Frenkel pairs, nearly all in halides, and a like calculation of neutral oxygen vacancies was 0.8 eV off. All those tests but the oxygen vacancies' had VASP's energies for the supercells, and not our DFT code's. The cells weren't relaxed again in our DFT code, which would usually change the energies only slightly."}, "notes": ["The remaining notes are on the crystal's structure and ground state.", "The gap of an oxide of Zn, Cd, In or tetravalent Sn in r²SCAN is often half the real one."], "caution": "Some of these results are doubtful; see the notes after them.", "structure": {"cell": {"a": 3.42, "b": 10.414, "c": 4.924}, "sites": [["Cd", "4d", 0, 0.3369, 0], ["Zn", "2a", 0, 0, 0.0044], ["O", "2b", 0, 0.5, 0.7157], ["O", "4d", 0, 0.1548, 0.7773]], "relaxed_in": "r²SCAN", "starting_structure": "a calculated one from the Alexandria database"}, "values": {"host_band_gap_eV": 1.26, "stable_charges": [2, 1, 0], "further_charges_may_be_stable": true, "transition_levels": [{"charges": "+2/+1", "above_valence_band_eV": 1.22, "below_conduction_band_eV": 0.04, "kind": "shallow donor"}, {"charges": "+1/0", "above_valence_band_eV": 1.25, "below_conduction_band_eV": 0.01, "kind": "shallow donor"}], "formation_energy_with_fermi_level_at_valence_band_top_eV": {"+2": -2.11, "+1": -0.9, "0": 0.35}, "formation_energy_with_fermi_level_in_mid_gap_eV": -0.85, "growth_for_these_energies": {"favours_the_defect": "most", "chemical_potentials_from_elements_at_0_K_eV": {"Zn": -0.76}, "in_equilibrium_with": ["the phases into which the crystal would decompose, in its place", "elemental Cd", "solid CdO from the Materials Project", "solid ZnO from the Materials Project"]}, "opposite_growth": {"chemical_potentials_from_elements_at_0_K_eV": {"Zn": -2.17}, "in_equilibrium_with": ["the phases into which the crystal would decompose, in its place", "O₂ gas at 1000 K and 1 bar", "solid ZnO from the Materials Project"], "adds_to_formation_energy_eV": 1.41}}, "ground_state": {"method": "r²SCAN", "program": "our DFT code", "energy_above_hull_meV_per_atom": 77, "magnetic_order": "none"}, "notes_on_the_results": {"notes": ["Charges from +2 to 0 were calculated, in a supercell of 54 atoms whose images lie 10.3 Å apart. There, at one mean-value k-point, away from Γ, VASP relaxed six defect structures with PBEsol, and then, with r²SCAN, the best at each charge that the defect held. A relaxation stops, often at its first step in the second functional, once it is predicted to gain under 4 meV more in the first or 8 meV in the second, and that gain is counted. One that runs out of steps may have up to 50 meV left. The size correction (after Kumagai and Oba) uses a static permittivity of 11.1 to 11.8 by axis, from our DFT code's perturbation theory with r²SCAN. That functional gives this crystal a direct gap of only 0.23 eV, so the permittivity is a rough one, from a coarse k-mesh that avoids the points of high symmetry.", "Aligned by the mean electrostatic potential, HSE06's valence-band top lies 0.74 eV below r²SCAN's, and its conduction-band bottom 0.31 eV above r²SCAN's, whose gap is 0.22 eV with the supercell's settings. Unless it is said below, a deep level stays put while those edges move, so its depth changes by that edge's shift.", "The formation energies and levels are from single points in our DFT code with r²SCAN, at the same k-point, on the structures that VASP relaxed: the perfect cell's and the defect's at a charge of +2. The elements' energies are our DFT code's too, as the chemical potentials are. The structures, the spins, the orbitals that decide which states count and the band masses are VASP's. So are r²SCAN's own gap and band edges above.", "The level (+2/+1) is shallow: no deeper state of its electron was found by a search that began in PBEsol, and a hydrogen-like model with a calculated band mass of 0.1 free-electron masses binds it by roughly 0.042 eV. The level (+1/0) is shallow: no deeper state of its electron was found by a search that began in PBEsol, and a hydrogen-like model with a calculated band mass of 0.1 free-electron masses binds it by roughly 0.011 eV.", "At a charge of +2, it has 4 O at 1.97 to 2.00 Å.", "These energies put the crystal 77 meV per atom above its competing phases of other formulas, so it is taken as level with them, which narrows the chemical potentials' range or fixes them. From its element at 0 K, whatever else that would form, it costs 0.76 eV less.", "No run was made at a negative charge, since the search stops where PBEsol shows no level of the defect's own for more electrons, so such a state isn't ruled out.", "O₂ is taken as no richer than at 1000 K and 1 bar, and all else is at 0 K. With the Fermi level less than 1.06 eV above the valence-band top its energy is below zero, so it would form until it had pushed the Fermi level back. No growth is in equilibrium with so unstable a crystal. Its own atoms' chemical potentials are on average 0.08 eV higher than those that are used, and one element's may be many times that, which would shift the formation energies, but not the levels.", "Only its likeliest places were calculated, so a lower one may have been missed. With so narrow a gap in r²SCAN the bands are far from parabolic, so the band mass is rough, and so is a shallow level's depth. Only the nearest neighbours are listed, so longer bonds may be left out."]}, "run_times": {"this_property": ["Our DFT code, r²SCAN single point (6 atoms, 120 k-points): 5 s on 4 vCPUs (Intel Xeon 6975P-C).", "Our DFT code, HSE06 single point (6 atoms, 243 k-points): 35 s on 16 vCPUs (AMD EPYC).", "Our DFT code, r²SCAN single point with band energies (6 atoms, 243 k-points, bands at 4 k-points): 11 s on 4 vCPUs (Intel Xeon 6975P-C).", "Our DFT code, r²SCAN DFPT permittivity and Born charges with their ground state (6 atoms, 135 k-points): 6.2 min on 4 vCPUs (AMD EPYC 7R32).", "Our DFT code, r²SCAN DFPT Γ-point phonons with their ground state (6 atoms, 135 k-points): 12 min on 4 vCPUs (Intel Xeon 6975P-C).", "pydefect, finite-size charge corrections, 5 runs: 2 to 3 s each on 4 vCPUs, summing to 13 s.", "Our DFT code, r²SCAN single point, 2 runs (1 k-point): 20 s (55 atoms, charged cell) and 21 s (54 atoms) on 4 vCPUs (Intel Xeon).", "Its runs, timed or not, include those on the perfect crystal, and any on an element, but not those behind its hull of competing phases."]}}